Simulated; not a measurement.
{"series": "the core lines of SiO₂ on Si(110) and of stacks of the same bonding, by the channel's share of Ge", "what_changes": "the channel's share of Ge", "about": "These values are gathered from the members' own records, and the series may have further members that aren't given here. A pair of members is compared in the methods that have both. The methods disagree on it if two put it in opposite orders, each by more than any stated margin, and it's otherwise too close to tell if one is within that margin. Signs are counted likewise. A percentage is null where the mean size is within the margin. Agreement between methods doesn't show that they're right.", "quantities": [{"quantity": "the mean Si 2p binding energy from the valence edge of the first layer, in eV, in layer 1", "methods_and_checks": [{"for": ["0% (Si, in a stack of SiO₂ on Si(110))"], "about": "XPS binding energies by ΔSCF in VASP 6.6.1, with plane waves to 420 eV and PAW potentials, in the screened hybrid HSE06, the meta-GGA r²SCAN and the GGA PBEsol, each self-consistent. A binding energy is the total energy with one core electron taken from one atom, less the ground state's, with the atoms held. The valence electrons relax about the hole. The hole is spherical and has no spin, and the other core electrons are frozen, so there are no multiplets, spin–orbit splittings, satellites or widths. The structures were relaxed beforehand in our DFT code's HSE06. The runs have the one k-point (¼, ¼, ¼). The electron leaves the cell, and the hole's periodic images are removed by this study's own solution of Komsa and Pasquarello's model, with the layers' calculated optical permittivities. That leaves a lone hole at its nearest interface, with the thick layer on each side going on for ever, and with any layer of under 8.5 Å between them as it is. No layer has free carriers. Each binding energy is calculated as a difference from the same line in a gas, and put on an absolute scale by the measured Si 2p at 107.3 eV in SiH₄ (as given in Ozaki, arXiv:1607.05544, 2016). A shift uses no measured value. The valence edge of Si is its bulk's, at the layer's middle in the clean stack, in each functional's own bands, and a crystal's includes spin–orbit coupling. Its distance from this cell's last filled level is our DFT code's, with r²SCAN's for PBEsol. A measurement from the Fermi level is higher by that level's height over the edge. Against measurements, this study's HSE06 values (r²SCAN's at metals) were off on average by 0.32 eV (28.4%) in 55 shifts of atoms at interfaces or defects (with the right sign in 50 of the 51 of 0.3 eV or more), 0.33 eV (12.1%) in 16 shifts between layers (with the right sign in 16 of the 16 of 0.3 eV or more) and 0.42 eV (42% of a typical shift of 1 eV) in 38 lines counted from another element's or from a metal's Fermi level. Our marks are 25% with nine right signs in ten for each of the first two groups, and 0.5 eV for the third. By those, the first misses. Without GeO₂'s values, whose miss led us to change Ge's PAW file, the first group was 0.29 eV (26.6%) off, and the first misses. 49 more measured values have no calculated one. A measured peak's assignment to a bonding is itself often inferred, and some were measured on another shell, as Ga's and Ge's 3d. Of the shifts in the first two groups, Si's 36 were 0.20 eV (10.8%) off. As a test of the frozen core, HSE06's shifts between gas molecules were set against all-electron ΔSCF in PySCF: Si 2p was, on average over 5 shifts, 0.26 eV (12%) too large. Each value is a layer's mean, in one small model, and atoms of one bonding differ by a few tenths of an eV in a glass. The core is frozen but for the hole."}, {"for": ["25% (Si₀.₇₅Ge₀.₂₅, in a stack of SiO₂ on strained Si₀.₇₅Ge₀.₂₅(110))"], "about": "XPS binding energies by ΔSCF in VASP 6.6.1, with plane waves to 420 eV and PAW potentials, in the screened hybrid HSE06, the meta-GGA r²SCAN and the GGA PBEsol, each self-consistent. A binding energy is the total energy with one core electron taken from one atom, less the ground state's, with the atoms held. The valence electrons relax about the hole. The hole is spherical and has no spin, and the other core electrons are frozen, so there are no multiplets, spin–orbit splittings, satellites or widths. The structures were relaxed beforehand in our DFT code's HSE06. The runs have the one k-point (¼, ¼, ¼). The electron leaves the cell, and the hole's periodic images are removed by this study's own solution of Komsa and Pasquarello's model, with the layers' calculated optical permittivities. That leaves a lone hole at its nearest interface, with the thick layer on each side going on for ever, and with any layer of under 8.5 Å between them as it is. No layer has free carriers. Each binding energy is calculated as a difference from the same line in a gas, and put on an absolute scale by the measured Si 2p at 107.3 eV in SiH₄ (as given in Ozaki, arXiv:1607.05544, 2016). A shift uses no measured value. The valence edge of Si₀.₇₅Ge₀.₂₅ is its bulk's, at the layer's middle in the clean stack, in each functional's own bands, and a crystal's includes spin–orbit coupling. Its distance from this cell's last filled level is our DFT code's, with r²SCAN's for PBEsol. A measurement from the Fermi level is higher by that level's height over the edge. Against measurements, this study's HSE06 values (r²SCAN's at metals) were off on average by 0.32 eV (28.4%) in 55 shifts of atoms at interfaces or defects (with the right sign in 50 of the 51 of 0.3 eV or more), 0.33 eV (12.1%) in 16 shifts between layers (with the right sign in 16 of the 16 of 0.3 eV or more) and 0.42 eV (42% of a typical shift of 1 eV) in 38 lines counted from another element's or from a metal's Fermi level. Our marks are 25% with nine right signs in ten for each of the first two groups, and 0.5 eV for the third. By those, the first misses. Without GeO₂'s values, whose miss led us to change Ge's PAW file, the first group was 0.29 eV (26.6%) off, and the first misses. 49 more measured values have no calculated one. A measured peak's assignment to a bonding is itself often inferred, and some were measured on another shell, as Ga's and Ge's 3d. Of the shifts in the first two groups, Si's 36 were 0.20 eV (10.8%) off. As a test of the frozen core, HSE06's shifts between gas molecules were set against all-electron ΔSCF in PySCF: Si 2p was, on average over 5 shifts, 0.26 eV (12%) too large. Each value is a layer's mean, in one small model, and atoms of one bonding differ by a few tenths of an eV in a glass. The core is frozen but for the hole."}], "members": [{"member": "0% (Si, in a stack of SiO₂ on Si(110))", "note": "In our DFT code's HSE06 its barrier for holes from Si into amorphous SiO₂, as a mean over its interfaces, is 0.91 eV (20%) under the median of 4 laboratories' measurements.", "HSE06": 99.14, "r²SCAN": 99.28, "PBEsol": 99.59}, {"member": "25% (Si₀.₇₅Ge₀.₂₅, in a stack of SiO₂ on strained Si₀.₇₅Ge₀.₂₅(110))", "HSE06": 99.41, "r²SCAN": 99.53, "PBEsol": 99.83}], "agreement": {"margin": 0.1, "all methods": {"on_each_member's_sign": {"agree": 2, "disagree": 0}, "on_each_pair's_order": {"agree": 1, "disagree": 0}}, "r²SCAN against HSE06": {"on_each_member's_sign": {"agree": 2, "disagree": 0}, "on_each_pair's_order": {"agree": 1, "disagree": 0}, "mean_difference": 0.13, "mean_absolute_difference_as_percent_of_the_mean_size": 0.1, "mean_absolute_difference_in_changes_between_members_as_percent_of_their_mean_size": 7.4}, "PBEsol against HSE06": {"on_each_member's_sign": {"agree": 2, "disagree": 0}, "on_each_pair's_order": {"agree": 1, "disagree": 0}, "mean_difference": 0.435, "mean_absolute_difference_as_percent_of_the_mean_size": 0.4, "mean_absolute_difference_in_changes_between_members_as_percent_of_their_mean_size": 11.1}}}, {"quantity": "the mean O 1s binding energy from the valence edge of the first layer, in eV, in layer 2", "methods_and_checks": [{"for": ["0% (amorphous SiO₂, in a stack of SiO₂ on Si(110))"], "about": "XPS binding energies by ΔSCF in VASP 6.6.1, with plane waves to 420 eV and PAW potentials, in the screened hybrid HSE06, the meta-GGA r²SCAN and the GGA PBEsol, each self-consistent. A binding energy is the total energy with one core electron taken from one atom, less the ground state's, with the atoms held. The valence electrons relax about the hole. The hole is spherical and has no spin, and the other core electrons are frozen, so there are no multiplets, spin–orbit splittings, satellites or widths. The structures were relaxed beforehand in our DFT code's HSE06. The runs have the one k-point (¼, ¼, ¼). The electron leaves the cell, and the hole's periodic images are removed by this study's own solution of Komsa and Pasquarello's model, with the layers' calculated optical permittivities. That leaves a lone hole at its nearest interface, with the thick layer on each side going on for ever, and with any layer of under 8.5 Å between them as it is. No layer has free carriers. Each binding energy is calculated as a difference from the same line in a gas, and put on an absolute scale by the measured O 1s at 539.9 eV in H₂O (as given in Huang, J. Chem. Theory Comput., 20, 7990, 2024). A shift uses no measured value. The valence edge of Si is its bulk's, at the layer's middle in the clean stack, in each functional's own bands, and a crystal's includes spin–orbit coupling. Its distance from this cell's last filled level is our DFT code's, with r²SCAN's for PBEsol. A measurement from the Fermi level is higher by that level's height over the edge. Against measurements, this study's HSE06 values (r²SCAN's at metals) were off on average by 0.32 eV (28.4%) in 55 shifts of atoms at interfaces or defects (with the right sign in 50 of the 51 of 0.3 eV or more), 0.33 eV (12.1%) in 16 shifts between layers (with the right sign in 16 of the 16 of 0.3 eV or more) and 0.42 eV (42% of a typical shift of 1 eV) in 38 lines counted from another element's or from a metal's Fermi level. Our marks are 25% with nine right signs in ten for each of the first two groups, and 0.5 eV for the third. By those, the first misses. Without GeO₂'s values, whose miss led us to change Ge's PAW file, the first group was 0.29 eV (26.6%) off, and the first misses. 49 more measured values have no calculated one. A measured peak's assignment to a bonding is itself often inferred, and some were measured on another shell, as Ga's and Ge's 3d. Of the shifts in the first two groups, O's 12 were 0.50 eV (32.1%) off. As a test of the frozen core, HSE06's shifts between gas molecules were set against all-electron ΔSCF in PySCF: O 1s was, on average over 15 shifts, 0.02 eV (1%) off. Each value is a layer's mean, in one small model, and atoms of one bonding differ by a few tenths of an eV in a glass. The core is frozen but for the hole."}, {"for": ["25% (amorphous SiO₂, in a stack of SiO₂ on strained Si₀.₇₅Ge₀.₂₅(110))"], "about": "XPS binding energies by ΔSCF in VASP 6.6.1, with plane waves to 420 eV and PAW potentials, in the screened hybrid HSE06, the meta-GGA r²SCAN and the GGA PBEsol, each self-consistent. A binding energy is the total energy with one core electron taken from one atom, less the ground state's, with the atoms held. The valence electrons relax about the hole. The hole is spherical and has no spin, and the other core electrons are frozen, so there are no multiplets, spin–orbit splittings, satellites or widths. The structures were relaxed beforehand in our DFT code's HSE06. The runs have the one k-point (¼, ¼, ¼). The electron leaves the cell, and the hole's periodic images are removed by this study's own solution of Komsa and Pasquarello's model, with the layers' calculated optical permittivities. That leaves a lone hole at its nearest interface, with the thick layer on each side going on for ever, and with any layer of under 8.5 Å between them as it is. No layer has free carriers. Each binding energy is calculated as a difference from the same line in a gas, and put on an absolute scale by the measured O 1s at 539.9 eV in H₂O (as given in Huang, J. Chem. Theory Comput., 20, 7990, 2024). A shift uses no measured value. The valence edge of Si₀.₇₅Ge₀.₂₅ is its bulk's, at the layer's middle in the clean stack, in each functional's own bands, and a crystal's includes spin–orbit coupling. Its distance from this cell's last filled level is our DFT code's, with r²SCAN's for PBEsol. A measurement from the Fermi level is higher by that level's height over the edge. Against measurements, this study's HSE06 values (r²SCAN's at metals) were off on average by 0.32 eV (28.4%) in 55 shifts of atoms at interfaces or defects (with the right sign in 50 of the 51 of 0.3 eV or more), 0.33 eV (12.1%) in 16 shifts between layers (with the right sign in 16 of the 16 of 0.3 eV or more) and 0.42 eV (42% of a typical shift of 1 eV) in 38 lines counted from another element's or from a metal's Fermi level. Our marks are 25% with nine right signs in ten for each of the first two groups, and 0.5 eV for the third. By those, the first misses. Without GeO₂'s values, whose miss led us to change Ge's PAW file, the first group was 0.29 eV (26.6%) off, and the first misses. 49 more measured values have no calculated one. A measured peak's assignment to a bonding is itself often inferred, and some were measured on another shell, as Ga's and Ge's 3d. Of the shifts in the first two groups, O's 12 were 0.50 eV (32.1%) off. As a test of the frozen core, HSE06's shifts between gas molecules were set against all-electron ΔSCF in PySCF: O 1s was, on average over 15 shifts, 0.02 eV (1%) off. Each value is a layer's mean, in one small model, and atoms of one bonding differ by a few tenths of an eV in a glass. The core is frozen but for the hole."}], "members": [{"member": "0% (amorphous SiO₂, in a stack of SiO₂ on Si(110))", "note": "In our DFT code's HSE06 its barrier for holes from Si into amorphous SiO₂, as a mean over its interfaces, is 0.91 eV (20%) under the median of 4 laboratories' measurements.", "HSE06": 532.06, "r²SCAN": 532.38, "PBEsol": 532.55}, {"member": "25% (amorphous SiO₂, in a stack of SiO₂ on strained Si₀.₇₅Ge₀.₂₅(110))", "HSE06": 532.33, "r²SCAN": 532.63, "PBEsol": 532.78}], "agreement": {"margin": 0.1, "all methods": {"on_each_member's_sign": {"agree": 2, "disagree": 0}, "on_each_pair's_order": {"agree": 1, "disagree": 0}}, "r²SCAN against HSE06": {"on_each_member's_sign": {"agree": 2, "disagree": 0}, "on_each_pair's_order": {"agree": 1, "disagree": 0}, "mean_difference": 0.31, "mean_absolute_difference_as_percent_of_the_mean_size": 0.1, "mean_absolute_difference_in_changes_between_members_as_percent_of_their_mean_size": 7.4}, "PBEsol against HSE06": {"on_each_member's_sign": {"agree": 2, "disagree": 0}, "on_each_pair's_order": {"agree": 1, "disagree": 0}, "mean_difference": 0.47, "mean_absolute_difference_as_percent_of_the_mean_size": 0.1, "mean_absolute_difference_in_changes_between_members_as_percent_of_their_mean_size": 14.8}}}, {"quantity": "the mean Si 2p binding energy from the valence edge of the first layer, in eV, in layer 2", "methods_and_checks": [{"for": ["0% (amorphous SiO₂, in a stack of SiO₂ on Si(110))"], "about": "XPS binding energies by ΔSCF in VASP 6.6.1, with plane waves to 420 eV and PAW potentials, in the screened hybrid HSE06, the meta-GGA r²SCAN and the GGA PBEsol, each self-consistent. A binding energy is the total energy with one core electron taken from one atom, less the ground state's, with the atoms held. The valence electrons relax about the hole. The hole is spherical and has no spin, and the other core electrons are frozen, so there are no multiplets, spin–orbit splittings, satellites or widths. The structures were relaxed beforehand in our DFT code's HSE06. The runs have the one k-point (¼, ¼, ¼). The electron leaves the cell, and the hole's periodic images are removed by this study's own solution of Komsa and Pasquarello's model, with the layers' calculated optical permittivities. That leaves a lone hole at its nearest interface, with the thick layer on each side going on for ever, and with any layer of under 8.5 Å between them as it is. No layer has free carriers. Each binding energy is calculated as a difference from the same line in a gas, and put on an absolute scale by the measured Si 2p at 107.3 eV in SiH₄ (as given in Ozaki, arXiv:1607.05544, 2016). A shift uses no measured value. The valence edge of Si is its bulk's, at the layer's middle in the clean stack, in each functional's own bands, and a crystal's includes spin–orbit coupling. Its distance from this cell's last filled level is our DFT code's, with r²SCAN's for PBEsol. A measurement from the Fermi level is higher by that level's height over the edge. Against measurements, this study's HSE06 values (r²SCAN's at metals) were off on average by 0.32 eV (28.4%) in 55 shifts of atoms at interfaces or defects (with the right sign in 50 of the 51 of 0.3 eV or more), 0.33 eV (12.1%) in 16 shifts between layers (with the right sign in 16 of the 16 of 0.3 eV or more) and 0.42 eV (42% of a typical shift of 1 eV) in 38 lines counted from another element's or from a metal's Fermi level. Our marks are 25% with nine right signs in ten for each of the first two groups, and 0.5 eV for the third. By those, the first misses. Without GeO₂'s values, whose miss led us to change Ge's PAW file, the first group was 0.29 eV (26.6%) off, and the first misses. 49 more measured values have no calculated one. A measured peak's assignment to a bonding is itself often inferred, and some were measured on another shell, as Ga's and Ge's 3d. Of the shifts in the first two groups, Si's 36 were 0.20 eV (10.8%) off. As a test of the frozen core, HSE06's shifts between gas molecules were set against all-electron ΔSCF in PySCF: Si 2p was, on average over 5 shifts, 0.26 eV (12%) too large. Each value is a layer's mean, in one small model, and atoms of one bonding differ by a few tenths of an eV in a glass. The core is frozen but for the hole."}, {"for": ["25% (amorphous SiO₂, in a stack of SiO₂ on strained Si₀.₇₅Ge₀.₂₅(110))"], "about": "XPS binding energies by ΔSCF in VASP 6.6.1, with plane waves to 420 eV and PAW potentials, in the screened hybrid HSE06, the meta-GGA r²SCAN and the GGA PBEsol, each self-consistent. A binding energy is the total energy with one core electron taken from one atom, less the ground state's, with the atoms held. The valence electrons relax about the hole. The hole is spherical and has no spin, and the other core electrons are frozen, so there are no multiplets, spin–orbit splittings, satellites or widths. The structures were relaxed beforehand in our DFT code's HSE06. The runs have the one k-point (¼, ¼, ¼). The electron leaves the cell, and the hole's periodic images are removed by this study's own solution of Komsa and Pasquarello's model, with the layers' calculated optical permittivities. That leaves a lone hole at its nearest interface, with the thick layer on each side going on for ever, and with any layer of under 8.5 Å between them as it is. No layer has free carriers. Each binding energy is calculated as a difference from the same line in a gas, and put on an absolute scale by the measured Si 2p at 107.3 eV in SiH₄ (as given in Ozaki, arXiv:1607.05544, 2016). A shift uses no measured value. The valence edge of Si₀.₇₅Ge₀.₂₅ is its bulk's, at the layer's middle in the clean stack, in each functional's own bands, and a crystal's includes spin–orbit coupling. Its distance from this cell's last filled level is our DFT code's, with r²SCAN's for PBEsol. A measurement from the Fermi level is higher by that level's height over the edge. Against measurements, this study's HSE06 values (r²SCAN's at metals) were off on average by 0.32 eV (28.4%) in 55 shifts of atoms at interfaces or defects (with the right sign in 50 of the 51 of 0.3 eV or more), 0.33 eV (12.1%) in 16 shifts between layers (with the right sign in 16 of the 16 of 0.3 eV or more) and 0.42 eV (42% of a typical shift of 1 eV) in 38 lines counted from another element's or from a metal's Fermi level. Our marks are 25% with nine right signs in ten for each of the first two groups, and 0.5 eV for the third. By those, the first misses. Without GeO₂'s values, whose miss led us to change Ge's PAW file, the first group was 0.29 eV (26.6%) off, and the first misses. 49 more measured values have no calculated one. A measured peak's assignment to a bonding is itself often inferred, and some were measured on another shell, as Ga's and Ge's 3d. Of the shifts in the first two groups, Si's 36 were 0.20 eV (10.8%) off. As a test of the frozen core, HSE06's shifts between gas molecules were set against all-electron ΔSCF in PySCF: Si 2p was, on average over 5 shifts, 0.26 eV (12%) too large. Each value is a layer's mean, in one small model, and atoms of one bonding differ by a few tenths of an eV in a glass. The core is frozen but for the hole."}], "members": [{"member": "0% (amorphous SiO₂, in a stack of SiO₂ on Si(110))", "note": "In our DFT code's HSE06 its barrier for holes from Si into amorphous SiO₂, as a mean over its interfaces, is 0.91 eV (20%) under the median of 4 laboratories' measurements.", "HSE06": 103.04, "r²SCAN": 103.3, "PBEsol": 103.24}, {"member": "25% (amorphous SiO₂, in a stack of SiO₂ on strained Si₀.₇₅Ge₀.₂₅(110))", "HSE06": 103.31, "r²SCAN": 103.55, "PBEsol": 103.47}], "agreement": {"margin": 0.1, "all methods": {"on_each_member's_sign": {"agree": 2, "disagree": 0}, "on_each_pair's_order": {"agree": 1, "disagree": 0}}, "r²SCAN against HSE06": {"on_each_member's_sign": {"agree": 2, "disagree": 0}, "on_each_pair's_order": {"agree": 1, "disagree": 0}, "mean_difference": 0.25, "mean_absolute_difference_as_percent_of_the_mean_size": 0.2, "mean_absolute_difference_in_changes_between_members_as_percent_of_their_mean_size": 7.4}, "PBEsol against HSE06": {"on_each_member's_sign": {"agree": 2, "disagree": 0}, "on_each_pair's_order": {"agree": 1, "disagree": 0}, "mean_difference": 0.18, "mean_absolute_difference_as_percent_of_the_mean_size": 0.2, "mean_absolute_difference_in_changes_between_members_as_percent_of_their_mean_size": 14.8}}}]}